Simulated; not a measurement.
{"material": "TaPt₃ on ZnTe(110)", "family": "metallic compounds on III–V and II–VI semiconductors", "design": {"semiconductor": "ZnTe", "face": "(110)", "contact": "TaPt3"}, "name": "TaPt₃ on ZnTe(110)", "semiconductor": "ZnTe", "semiconductor_face": "(110)", "contact": "TaPt3", "contact_structure": "relaxed from COD 1523695", "contact_space_group": "P2_1/m", "spin": "none, so any magnetic order is left out", "terminating_element": null, "segregated_element": null, "method": "Periodic cells of alternating semiconductor and contact, each with two interfaces and its own orientation of the contact, which takes the strain. The learned potential PET-MAD chose each cell's endings and arrangement. Our DFT code then relaxed all but the semiconductor's middle in r²SCAN (PAW, 480 eV). A barrier joins r²SCAN's Fermi level to the bulk's HSE06 band edges through the electrostatic potential in that middle, with spin–orbit coupling in the valence edge. It and the interface energy are means of the cell's two interfaces. The interface energy is against the bulk semiconductor and the strained contact, whose strain energy is the learned potential's, at the chemical potentials given, which are in the middle of any range that is left free, and against the pure element for any added atoms. That with no reservoir has each cell at the potentials that favour it least, of those that the two crystals allow. A relaxation has settled once its forces are under 0.12 eV/Å and the next step promises under 0.03 eV, or once they are under 0.35 eV/Å and two steps have gained under 0.03 eV.", "check_against_measurements": {"summary": "This method failed its comparison with measurements on such contacts. Against 47 published barriers of cleanly laid contacts on III–V crystals, nearly all pure metals and two on an antimony-covered face, it was 0.30 eV off (root mean square), and 0.19 eV too low on average. The difference between two contacts on one crystal was 0.22 eV off, which is worse than the 0.17 eV of predicting none, though the difference between two semiconductors under one metal did beat that. These compounds, the ordered alloys and interface energies are unchecked. So these values are this method's, and aren't known to be a real contact's.", "properties": {}}, "notes": ["every interface is clean and at 0 K; the search lets the outer 3 to 4 Å of each crystal mix, which for a reactive metal can take up most or all of the contact, as that may be only 11 Å thick", "the search is short and can miss the lowest arrangement, and the barriers have no image lowering or band bending", "the k-mesh is shifted to leave out the zone's centre, so states at a band's very edge aren't sampled; a negative barrier means that the Fermi level lies in the band, and its size is rough", "VASP supplied the band edges' small steps from the k-mesh to the true extrema, and the spin–orbit shift", "the comparison with measurements above has no II–VI crystal; in a separate one, electron barriers on ZnS, ZnTe and CdTe were nearly 0.4 eV too low"], "caution": "Some of these results are doubtful; see the notes after them.", "electron_barrier_eV": 1.07, "hole_barrier_eV": 0.89, "hse06_band_gap_eV": 1.96, "interface_energy_J_per_m2": 1.25, "interface_energy_with_no_reservoir_J_per_m2": 1.33, "values_are": "means over the cells", "cells_without_a_result": 0, "barrier_standard_error_eV": 0.33, "barrier_standard_error_is": "from the difference between a cell's two interfaces", "chemical_potentials_against_the_elements_eV": {"Zn": -0.57, "Te": -0.57, "Ta": -1.54, "Pt": -0.51}, "cells": [{"contact_face": "(001)", "contact_strains_percent": [1.8, -4.6], "area_angstrom2": 105.8, "formula": "Pt97Ta32Te48Zn47", "electron_barrier_eV": 1.07, "hole_barrier_eV": 0.89, "interface_energy_J_per_m2": 1.25, "rough_electron_barriers_at_the_semiconductors_upper_and_lower_faces_from_the_field_in_its_middle_eV": [1.39, 0.74], "depth_of_the_deepest_atom_whose_bonding_differs_from_the_bulks_angstrom": 4.2, "k_mesh": [4, 2, 1], "largest_force_eV_per_angstrom": 0.109, "relaxation_settled": true, "thickest_mixed_layer_angstrom": 2.0, "contact_atoms": 129, "contact_atoms_over_3.6_angstrom_from_the_semiconductors": 94, "structure_from_the_learned_potential": {"lattice_angstrom": [[4.324, 6.115, 0.0], [-12.971, 6.115, 0.0], [-3.015, -2.665, 44.631]], "species": ["Pt", "Pt", "Pt", "Ta", "Pt", "Ta", "Pt", "Pt", "Pt", "Ta", "Pt", "Pt", "Ta", "Pt", "Pt", "Pt", "Ta", "Ta", "Ta", "Ta", "Pt", "Pt", "Pt", "Pt", "Pt", "Pt", "Pt", "Pt", "Pt", "Pt", "Pt", "Pt", "Zn", "Zn", "Zn", "Te", "Pt", "Te", "Te", "Te", "Te", "Zn", "Te", "Te", "Te", "Zn", "Zn", "Zn", "Zn", "Zn", "Te", "Te", "Te", "Te", "Zn", "Zn", "Te", "Te", "Te", "Te", "Zn", "Zn", "Zn", "Zn", "Te", "Te", "Te", "Te", "Zn", "Zn", "Zn", "Zn", "Te", "Te", "Te", "Te", "Zn", "Zn", "Zn", "Zn", "Te", "Te", "Te", "Te", "Zn", "Zn", "Zn", "Zn", "Te", "Te", "Te", "Te", "Zn", "Zn", "Zn", "Zn", "Te", "Te", "Te", "Te", "Zn", "Zn", "Zn", "Zn", "Zn", "Te", "Te", "Zn", "Te", "Zn", "Zn", "Te", "Zn", "Zn", "Te", "Zn", "Te", "Te", "Te", "Te", "Te", "Te", "Zn", "Te", "Pt", "Zn", "Zn", "Zn", "Zn", "Pt", "Pt", "Pt", "Pt", "Pt", "Pt", "Pt", "Pt", "Pt", "Pt", "Pt", "Ta", "Ta", "Ta", "Ta", "Pt", "Pt", "Pt", "Pt", "Pt", "Ta", "Pt", "Pt", "Pt", "Ta", "Pt", "Pt", "Ta", "Pt", "Pt", "Ta", "Ta", "Ta", "Ta", "Ta", "Pt", "Pt", "Pt", "Pt", "Pt", "Pt", "Pt", "Pt", "Pt", "Pt", "Pt", "Pt", "Pt", "Pt", "Pt", "Pt", "Ta", "Ta", "Ta", "Ta", "Pt", "Pt", "Pt", "Pt", "Pt", "Pt", "Pt", "Pt", "Pt", "Pt", "Pt", "Pt", "Pt", "Pt", "Pt", "Pt", "Ta", "Ta", "Ta", "Ta", "Pt", "Pt", "Pt", "Pt", "Pt", "Pt", "Pt", "Pt", "Pt", "Pt", "Pt", "Pt", "Pt", "Pt", "Pt", "Pt", "Ta", "Ta", "Ta", "Ta"], "cartesian_positions_angstrom": [[-2.871, 9.456, -16.632], [-1.778, 4.868, -16.615], [-8.258, 7.936, -16.581], [-4.477, 4.101, -16.567], [3.603, 6.392, -16.543], [-10.982, 7.162, -16.532], [-9.088, 5.286, -16.58], [-10.159, 9.864, -16.555], [-6.363, 6.051, -16.575], [-5.554, 8.701, -16.531], [-3.689, 6.801, -16.538], [0.12, 2.96, -16.531], [0.894, 5.62, -16.493], [-2.631, 2.228, -16.508], [-0.947, 7.589, -16.52], [-7.42, 10.623, -16.496], [-7.893, 6.437, -14.411], [-1.505, 3.347, -14.336], [-2.491, 8.014, -14.344], [-9.031, 10.991, -14.324], [-5.997, 4.463, -14.318], [-3.336, 5.159, -14.306], [-9.763, 8.309, -14.245], [1.996, 6.745, -14.228], [-4.32, 9.89, -14.217], [0.373, 1.382, -14.18], [-0.694, 6.0, -14.211], [1.191, 4.052, -14.212], [-5.114, 7.22, -14.187], [-7.112, 9.126, -14.152], [-10.626, 5.651, -14.119], [-4.242, 2.749, -13.254], [-4.704, 5.188, -12.203], [0.794, 5.519, -12.137], [-9.052, 5.128, -12.125], [-10.982, 7.477, -12.031], [-10.055, 10.106, -12.047], [-6.697, 7.482, -12.014], [-2.013, 2.113, -11.9], [-1.737, 7.465, -11.776], [-8.541, 10.836, -9.968], [-6.586, 9.108, -9.741], [-8.645, 4.378, -9.691], [0.112, 4.696, -9.677], [-4.354, 4.673, -9.663], [-2.06, 9.093, -9.68], [-2.119, 3.304, -9.537], [2.273, 3.231, -9.508], [-8.676, 12.205, -7.597], [-8.664, 6.048, -7.58], [-10.797, 7.594, -7.593], [-6.554, 7.621, -7.581], [-2.13, 1.567, -7.577], [-2.16, 7.625, -7.52], [-4.358, 6.178, -7.495], [0.033, 6.178, -7.493], [-8.647, 4.586, -5.405], [-4.324, 4.586, -5.405], [-8.647, 10.701, -5.405], [0.0, 4.586, -5.405], [-6.486, 9.172, -5.405], [-6.486, 3.057, -5.405], [2.162, 3.057, -5.405], [-2.162, 3.057, -5.405], [-6.486, 7.643, -3.243], [-2.162, 7.643, -3.243], [-10.809, 7.643, -3.243], [-2.162, 1.529, -3.243], [-8.647, 6.115, -3.243], [-4.324, 6.115, -3.243], [-12.971, 6.115, -3.243], [0.0, 6.115, -3.243], [-8.647, 4.586, -1.081], [-4.324, 4.586, -1.081], [-8.647, 10.701, -1.081], [0.0, 4.586, -1.081], [-6.486, 9.172, -1.081], [-6.486, 3.057, -1.081], [-10.809, 9.172, -1.081], [-2.162, 3.057, -1.081], [-6.486, 7.643, 1.081], [-2.162, 7.643, 1.081], [-10.809, 7.643, 1.081], [-2.162, 1.529, 1.081], [-8.647, 6.115, 1.081], [-4.324, 6.115, 1.081], [-12.971, 6.115, 1.081], [0.0, 6.115, 1.081], [-8.647, 4.586, 3.243], [-4.324, 4.586, 3.243], [-8.647, 10.701, 3.243], [0.0, 4.586, 3.243], [-6.486, 9.172, 3.243], [-6.486, 3.057, 3.243], [-10.809, 9.172, 3.243], [-2.162, 3.057, 3.243], [-6.486, 7.643, 5.405], [-2.162, 7.643, 5.405], [-10.809, 7.643, 5.405], [-2.162, 1.529, 5.405], [-8.647, 6.115, 5.405], [-4.324, 6.115, 5.405], [-12.971, 6.115, 5.405], [0.0, 6.115, 5.405], [1.98, 3.223, 7.417], [-8.636, 4.534, 7.494], [-4.258, 4.489, 7.52], [-6.51, 9.211, 7.524], [-8.7, 10.669, 7.545], [-1.943, 3.074, 7.587], [-2.146, 9.132, 7.6], [-0.013, 4.806, 7.696], [-4.183, 6.293, 9.363], [-8.652, 6.213, 9.462], [-10.884, 7.603, 9.477], [4.2, 6.105, 9.635], [-6.45, 7.586, 9.637], [-2.085, 7.713, 9.811], [-2.23, 1.575, 9.877], [-9.149, 4.912, 11.713], [-8.681, 10.232, 11.741], [0.224, 5.214, 11.894], [-1.897, 3.371, 11.889], [-4.067, 4.981, 11.92], [-0.392, 1.373, 11.916], [-3.137, 8.754, 11.944], [-10.732, 8.177, 11.977], [-6.343, 8.474, 12.075], [-0.103, 6.964, 13.93], [-9.989, 6.483, 13.924], [-8.498, 11.79, 13.978], [-3.559, 3.263, 14.022], [-4.64, 7.972, 14.022], [-7.354, 7.249, 14.123], [1.017, 2.275, 14.144], [-5.533, 5.224, 14.161], [-1.961, 8.637, 14.156], [1.738, 5.096, 14.166], [-0.893, 4.301, 14.18], [-6.542, 9.901, 14.216], [-1.602, 1.523, 14.258], [-2.851, 6.064, 14.264], [-8.129, 4.503, 14.273], [-9.255, 9.117, 14.27], [-3.28, 1.834, 16.425], [2.142, 3.409, 16.431], [-9.729, 4.945, 16.444], [-4.34, 6.441, 16.46], [-1.591, 7.167, 16.466], [-11.608, 6.845, 16.412], [-0.54, 2.634, 16.462], [-7.004, 5.679, 16.463], [-8.105, 10.279, 16.455], [-6.22, 8.368, 16.437], [2.997, 6.1, 16.439], [-2.469, 4.541, 16.459], [-5.145, 3.757, 16.481], [-8.94, 7.612, 16.473], [-3.521, 9.13, 16.507], [0.271, 5.305, 16.56], [-2.763, 6.037, 18.785], [-8.169, 4.508, 18.78], [-9.239, 9.094, 18.771], [-1.682, 1.454, 18.778], [-5.466, 5.238, 18.786], [-6.55, 9.829, 18.761], [1.023, 2.186, 18.76], [-0.05, 6.782, 18.795], [-4.651, 7.945, 18.81], [-10.051, 6.42, 18.795], [1.848, 4.892, 18.802], [-3.558, 3.366, 18.801], [-7.363, 7.188, 18.8], [-8.448, 11.786, 18.794], [-0.874, 4.139, 18.825], [-1.954, 8.72, 18.82], [-3.521, 9.101, 21.087], [-8.924, 7.574, 21.077], [2.968, 6.048, 21.085], [-2.435, 4.518, 21.094], [-6.221, 8.356, 21.078], [-11.622, 6.829, 21.076], [0.275, 5.298, 21.104], [-5.135, 3.768, 21.093], [-4.335, 6.438, 21.135], [-9.741, 4.91, 21.123], [2.153, 3.381, 21.13], [-3.25, 1.859, 21.139], [-7.027, 5.663, 21.132], [-8.107, 10.253, 21.123], [-0.536, 2.606, 21.137], [-1.619, 7.19, 21.137], [-7.785, 8.72, 23.404], [-0.214, 1.077, 23.416], [-1.294, 5.659, 23.42], [-6.702, 4.132, 23.408], [-5.069, 9.474, 23.404], [-10.471, 7.94, 23.41], [1.422, 6.416, 23.42], [-3.985, 4.884, 23.414], [-3.182, 7.557, 23.454], [-8.59, 6.029, 23.451], [-9.669, 10.614, 23.458], [-2.097, 2.971, 23.469], [-5.885, 6.809, 23.451], [-11.29, 5.282, 23.452], [0.607, 3.753, 23.463], [-4.806, 2.22, 23.459], [-7.446, 7.194, 25.715], [-8.53, 11.769, 25.729], [-0.961, 4.125, 25.745], [-2.043, 8.724, 25.733], [-4.745, 7.969, 25.721], [-10.164, 6.443, 25.75], [1.721, 4.906, 25.759], [-3.67, 3.379, 25.734], [-8.256, 4.569, 25.763], [-9.356, 9.14, 25.773], [-1.774, 1.495, 25.782], [-2.85, 6.08, 25.769], [-6.64, 9.875, 25.748], [0.931, 2.232, 25.775], [-0.156, 6.809, 25.767], [-5.555, 5.281, 25.759]]}, "structure_relaxed_in_r2scan": {"lattice_angstrom": [[4.324, 6.115, 0.0], [-12.971, 6.115, 0.0], [-2.989, -2.684, 44.616]], "species": ["Pt", "Pt", "Pt", "Ta", "Pt", "Ta", "Pt", "Pt", "Pt", "Ta", "Pt", "Pt", "Ta", "Pt", "Pt", "Pt", "Ta", "Ta", "Ta", "Ta", "Pt", "Pt", "Pt", "Pt", "Pt", "Pt", "Pt", "Pt", "Pt", "Pt", "Pt", "Pt", "Zn", "Zn", "Zn", "Te", "Pt", "Te", "Te", "Te", "Te", "Zn", "Te", "Te", "Te", "Zn", "Zn", "Zn", "Zn", "Zn", "Te", "Te", "Te", "Te", "Zn", "Zn", "Te", "Te", "Te", "Te", "Zn", "Zn", "Zn", "Zn", "Te", "Te", "Te", "Te", "Zn", "Zn", "Zn", "Zn", "Te", "Te", "Te", "Te", "Zn", "Zn", "Zn", "Zn", "Te", "Te", "Te", "Te", "Zn", "Zn", "Zn", "Zn", "Te", "Te", "Te", "Te", "Zn", "Zn", "Zn", "Zn", "Te", "Te", "Te", "Te", "Zn", "Zn", "Zn", "Zn", "Zn", "Te", "Te", "Zn", "Te", "Zn", "Zn", "Te", "Zn", "Zn", "Te", "Zn", "Te", "Te", "Te", "Te", "Te", "Te", "Zn", "Te", "Pt", "Zn", "Zn", "Zn", "Zn", "Pt", "Pt", "Pt", "Pt", "Pt", "Pt", "Pt", "Pt", "Pt", "Pt", "Pt", "Ta", "Ta", "Ta", "Ta", "Pt", "Pt", "Pt", "Pt", "Pt", "Ta", "Pt", "Pt", "Pt", "Ta", "Pt", "Pt", "Ta", "Pt", "Pt", "Ta", "Ta", "Ta", "Ta", "Ta", "Pt", "Pt", "Pt", "Pt", "Pt", "Pt", "Pt", "Pt", "Pt", "Pt", "Pt", "Pt", "Pt", "Pt", "Pt", "Pt", "Ta", "Ta", "Ta", "Ta", "Pt", "Pt", "Pt", "Pt", "Pt", "Pt", "Pt", "Pt", "Pt", "Pt", "Pt", "Pt", "Pt", "Pt", "Pt", "Pt", "Ta", "Ta", "Ta", "Ta", "Pt", "Pt", "Pt", "Pt", "Pt", "Pt", "Pt", "Pt", "Pt", "Pt", "Pt", "Pt", "Pt", "Pt", "Pt", "Pt", "Ta", "Ta", "Ta", "Ta"], "cartesian_positions_angstrom": [[-2.886, 9.469, -16.618], [-1.802, 4.871, -16.608], [-8.278, 7.936, -16.578], [-4.502, 4.082, -16.541], [3.596, 6.39, -16.554], [-11.014, 7.159, -16.557], [-9.104, 5.308, -16.568], [-10.168, 9.887, -16.541], [-6.374, 6.064, -16.58], [-5.582, 8.692, -16.531], [-3.693, 6.833, -16.529], [0.104, 2.977, -16.527], [0.878, 5.627, -16.489], [-2.628, 2.252, -16.475], [-0.97, 7.6, -16.513], [-7.434, 10.632, -16.498], [-7.913, 6.426, -14.41], [-1.502, 3.395, -14.317], [-2.492, 8.077, -14.321], [-9.065, 10.991, -14.307], [-6.025, 4.516, -14.276], [-3.34, 5.224, -14.294], [-9.82, 8.305, -14.255], [1.972, 6.746, -14.242], [-4.363, 9.884, -14.222], [0.383, 1.391, -14.226], [-0.7, 6.022, -14.212], [1.167, 4.049, -14.203], [-5.158, 7.228, -14.19], [-7.13, 9.137, -14.161], [-10.655, 5.65, -14.131], [-4.203, 2.731, -13.368], [-4.689, 5.06, -12.197], [0.824, 5.53, -12.136], [-8.919, 5.09, -12.119], [-10.911, 7.371, -12.019], [-10.06, 10.096, -12.041], [-6.703, 7.544, -12.028], [-2.0, 2.089, -11.895], [-1.666, 7.436, -11.775], [-8.552, 10.841, -9.976], [-6.576, 9.136, -9.731], [-8.626, 4.37, -9.665], [0.127, 4.671, -9.673], [-4.36, 4.664, -9.648], [-2.054, 9.073, -9.687], [-2.125, 3.303, -9.549], [2.292, 3.227, -9.493], [-8.683, 12.202, -7.618], [-8.656, 6.045, -7.587], [-10.792, 7.585, -7.587], [-6.553, 7.629, -7.574], [-2.131, 1.573, -7.569], [-2.148, 7.612, -7.513], [-4.362, 6.187, -7.498], [0.044, 6.164, -7.51], [-8.647, 4.586, -5.405], [-4.324, 4.586, -5.405], [-8.647, 10.701, -5.405], [0.0, 4.586, -5.405], [-6.486, 9.172, -5.405], [-6.486, 3.057, -5.405], [2.162, 3.057, -5.405], [-2.162, 3.057, -5.405], [-6.486, 7.643, -3.243], [-2.162, 7.643, -3.243], [-10.809, 7.643, -3.243], [-2.162, 1.529, -3.243], [-8.647, 6.115, -3.243], [-4.324, 6.115, -3.243], [-12.971, 6.115, -3.243], [0.0, 6.115, -3.243], [-8.647, 4.586, -1.081], [-4.324, 4.586, -1.081], [-8.647, 10.701, -1.081], [0.0, 4.586, -1.081], [-6.486, 9.172, -1.081], [-6.486, 3.057, -1.081], [-10.809, 9.172, -1.081], [-2.162, 3.057, -1.081], [-6.486, 7.643, 1.081], [-2.162, 7.643, 1.081], [-10.809, 7.643, 1.081], [-2.162, 1.529, 1.081], [-8.647, 6.115, 1.081], [-4.324, 6.115, 1.081], [-12.971, 6.115, 1.081], [0.0, 6.115, 1.081], [-8.647, 4.586, 3.243], [-4.324, 4.586, 3.243], [-8.647, 10.701, 3.243], [0.0, 4.586, 3.243], [-6.486, 9.172, 3.243], [-6.486, 3.057, 3.243], [-10.809, 9.172, 3.243], [-2.162, 3.057, 3.243], [-6.486, 7.643, 5.405], [-2.162, 7.643, 5.405], [-10.809, 7.643, 5.405], [-2.162, 1.529, 5.405], [-8.647, 6.115, 5.405], [-4.324, 6.115, 5.405], [-12.971, 6.115, 5.405], [0.0, 6.115, 5.405], [1.963, 3.221, 7.426], [-8.638, 4.549, 7.487], [-4.263, 4.48, 7.495], [-6.51, 9.22, 7.534], [-8.714, 10.662, 7.53], [-1.924, 3.084, 7.598], [-2.161, 9.138, 7.609], [-0.012, 4.826, 7.695], [-4.19, 6.314, 9.295], [-8.655, 6.237, 9.454], [-10.909, 7.589, 9.469], [4.187, 6.082, 9.638], [-6.444, 7.601, 9.638], [-2.112, 7.724, 9.796], [-2.219, 1.607, 9.872], [-9.139, 4.972, 11.713], [-8.727, 10.242, 11.717], [0.251, 5.249, 11.927], [-1.897, 3.37, 11.929], [-4.118, 4.944, 11.945], [-0.408, 1.36, 11.93], [-3.131, 8.706, 11.965], [-10.731, 8.105, 11.981], [-6.355, 8.512, 12.079], [-0.107, 6.948, 13.964], [-9.989, 6.466, 13.932], [-8.436, 11.8, 13.997], [-3.587, 3.251, 14.043], [-4.634, 7.968, 14.014], [-7.344, 7.272, 14.126], [1.02, 2.303, 14.139], [-5.544, 5.223, 14.202], [-1.968, 8.642, 14.181], [1.743, 5.097, 14.197], [-0.896, 4.296, 14.194], [-6.521, 9.882, 14.228], [-1.603, 1.495, 14.251], [-2.86, 6.059, 14.261], [-8.136, 4.484, 14.278], [-9.254, 9.105, 14.269], [-3.296, 1.835, 16.422], [2.148, 3.403, 16.437], [-9.728, 4.957, 16.449], [-4.343, 6.45, 16.458], [-1.597, 7.153, 16.47], [-11.596, 6.87, 16.39], [-0.55, 2.618, 16.461], [-7.02, 5.67, 16.47], [-8.125, 10.279, 16.445], [-6.212, 8.393, 16.438], [2.991, 6.115, 16.458], [-2.467, 4.542, 16.467], [-5.131, 3.779, 16.49], [-8.917, 7.631, 16.484], [-3.527, 9.141, 16.531], [0.284, 5.312, 16.584], [-2.766, 6.018, 18.77], [-8.168, 4.502, 18.772], [-9.238, 9.083, 18.768], [-1.681, 1.438, 18.774], [-5.458, 5.228, 18.803], [-6.54, 9.815, 18.77], [1.031, 2.173, 18.765], [-0.044, 6.77, 18.82], [-4.632, 7.935, 18.806], [-10.043, 6.415, 18.8], [1.86, 4.879, 18.8], [-3.544, 3.355, 18.8], [-7.347, 7.193, 18.806], [-8.426, 11.789, 18.794], [-0.866, 4.132, 18.816], [-1.938, 8.723, 18.818], [-3.52, 9.102, 21.081], [-8.922, 7.575, 21.071], [2.972, 6.05, 21.074], [-2.428, 4.521, 21.085], [-6.216, 8.358, 21.072], [-11.621, 6.831, 21.061], [0.275, 5.3, 21.096], [-5.133, 3.769, 21.089], [-4.324, 6.448, 21.145], [-9.734, 4.922, 21.143], [2.159, 3.394, 21.154], [-3.24, 1.874, 21.164], [-7.034, 5.663, 21.145], [-8.113, 10.252, 21.132], [-0.543, 2.607, 21.146], [-1.629, 7.19, 21.149], [-7.771, 8.715, 23.392], [-0.204, 1.074, 23.405], [-1.284, 5.658, 23.414], [-6.689, 4.126, 23.396], [-5.073, 9.459, 23.398], [-10.475, 7.922, 23.393], [1.417, 6.396, 23.402], [-3.988, 4.867, 23.397], [-3.184, 7.549, 23.463], [-8.588, 6.02, 23.459], [-9.668, 10.604, 23.46], [-2.097, 2.958, 23.485], [-5.879, 6.803, 23.455], [-11.292, 5.276, 23.457], [0.6, 3.743, 23.475], [-4.801, 2.214, 23.47], [-7.466, 7.179, 25.709], [-8.548, 11.757, 25.73], [-0.975, 4.12, 25.758], [-2.051, 8.712, 25.738], [-4.765, 7.962, 25.728], [-10.183, 6.438, 25.742], [1.713, 4.907, 25.751], [-3.681, 3.38, 25.739], [-8.254, 4.568, 25.751], [-9.353, 9.14, 25.753], [-1.776, 1.492, 25.772], [-2.852, 6.078, 25.756], [-6.644, 9.881, 25.759], [0.926, 2.233, 25.776], [-0.157, 6.812, 25.772], [-5.554, 5.289, 25.779]]}}], "notes_on_the_results": {"notes": ["in its cell the two crystals have mixed, so the interface isn't abrupt: the barrier there is that of the mixed layer found, and not of the contact's own crystal and face, and the interface energy includes the heat of that reaction, as far as this thin cell and short search let it go", "the search could add or remove atoms at the chemical potentials given, as if from a reservoir, and the interface energy includes what that gained; had the two crystals been their only source, with pure elements left over, the same cells would give 1.33 J/m², or less if those elements reacted in turn", "the calculated gap is 0.2 to 0.4 eV narrower than the measured one"]}, "run_times": ["structure search with the learned potential PET-MAD (224 atoms): 2,637 s on 16 vCPUs (AMD EPYC).", "r²SCAN relaxation in our DFT code (224 atoms): 220 s on 60 vCPUs (Intel Xeon).", "r²SCAN single point in our DFT code (224 atoms): 994 s on 60 vCPUs (AMD EPYC)."]}